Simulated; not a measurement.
{"formula": "Bi2Si2O7", "space_group": "C2/m", "property": "point defect", "of": {"defect": "Pb on Bi's site"}, "method": {"name": "HSE06 supercell at one k-point, with the atoms held where r²SCAN left them after a search in PBEsol, and corrected for its size", "program": "VASP 6.6.1, with our DFT code for the band gap and the permittivities, and pydefect 0.10.1 for the correction", "known_error": "Only two deep acceptors' levels were checked, which were 0.06 and 0.13 eV deeper than measured; it binds localised holes less deeply than our study in r²SCAN, by up to 2 eV in the widest gaps."}, "notes": ["Charges from +1 to −1 were calculated, in a supercell of 88 atoms whose images lie 10.8 Å apart. There, at one mean-value k-point, away from Γ, VASP relaxed nine defect structures with PBEsol, and then, with r²SCAN, the best at each charge that the defect held. A relaxation stops, often at its first step in the second functional, once it is predicted to gain under 4 meV more in the first or 8 meV in the second, and that gain is counted. One that runs out of steps may have up to 50 meV left. The size correction (after Kumagai and Oba) uses a static permittivity of 11 to 26 by axis.", "Spin–orbit coupling is left out, and could move a level in the 6p shell of Pb by half an eV or more, though hardly one in its 6s shell.", "Only the nearest neighbours are listed, so longer bonds may be left out.", "In such a compound of Bi, HSE06's gap may be too wide as well as too narrow, and the levels' depths err with it.", "The remaining notes are on the crystal's structure and ground state.", "With spin–orbit coupling a gap in r²SCAN is usually too narrow, so it needn't be nearer the real one than the gap without."], "values": {"host_band_gap_eV": 3.48, "stable_charges": [1, -1], "transition_levels": [{"charges": "+1/-1", "above_valence_band_eV": 0.87, "below_conduction_band_eV": 2.61}]}, "structure": {"cell": {"a": 7.093, "b": 9.271, "c": 4.714, "beta": 99.98}, "sites": [["Bi", "4g", 0, 0.306, 0], ["Si", "4i", 0.2185, 0, 0.4285], ["O", "2c", 0, 0, 0.5], ["O", "4i", 0.3692, 0, 0.7355], ["O", "8j", 0.2503, 0.1455, 0.251]], "relaxed_in": "r²SCAN", "starting_structure": "a calculated one, made by putting other elements into a structure from the Materials Project or the Crystallography Open Database and relaxing it with the learned potential PET-OMat"}, "ground_state": {"method": "r²SCAN", "program": "our DFT code", "energy_above_hull_meV_per_atom": 53, "magnetic_order": "none"}, "notes_on_the_results": {"notes": ["VASP then ran HSE06 on four of the defect's structures and on the perfect cell, with the atoms held. Those are the states that were stable in r²SCAN or might become so, and the hybrid hasn't tested any other charge. The valence-band top is the perfect cell's highest level, moved by r²SCAN's step from its k-point to the true top, and the gap of 3.5 eV is HSE06's by our DFT code. These values leave out spin–orbit coupling, which narrows the ground state's gap by 0.46 eV.", "As the Fermi level rises through the gap, the defect's charge goes from +1 to −1. (+1/−1) lies 0.87 eV above the valence-band top and 2.61 eV below the conduction-band bottom. It takes more than one electron at once (negative U), and there the charge 0 lies 0.23 eV higher.", "Counting from the valence-band top, the study from r²SCAN's energies, in the same gap, has (+1/0) at 0.84 eV; (0/−1) at 0.95 eV. That study's energy at a charge of 0 isn't plain r²SCAN's, whose self-interaction tends to spread a carrier. The trapped hole's energy is taken from its orbital, as calculated in the same structure without that carrier.", "At a charge of −1, it has 6 O at 2.46 to 2.55 Å, where Bi had 6 O at 2.29 to 2.46 Å. At a charge of +1, it has 6 O at 2.20 to 2.23 Å, where Bi had 6 O at 2.29 to 2.46 Å.", "With self-interaction taken out, the study in r²SCAN traps a hole 0.95 eV from the valence-band top, at a charge of 0. Methods can differ by half an eV or more on such a carrier, even on one structure.", "The remaining notes are on the crystal's structure and ground state.", "Without spin–orbit coupling, a wide gap in r²SCAN of an oxide of Bi is typically within about 10% of the measured edge of absorption."]}, "run_times": {"this_property": ["Our DFT code, r²SCAN single point (11 atoms, 75 k-points): 6 s on 4 vCPUs (Intel Xeon 6975P-C).", "Our DFT code, HSE06 single point with band energies (11 atoms, 75 k-points, bands at 2 k-points): 27 s on 16 vCPUs (AMD EPYC).", "Our DFT code, r²SCAN single point with band energies (11 atoms, 128 k-points, bands at 4 k-points): 7 s on 4 vCPUs (Intel Xeon 6975P-C).", "Our DFT code, r²SCAN DFPT Γ-point phonons, permittivity and Born charges with their ground state (11 atoms, 96 k-points, further k-points of its own for the field's response): 25 s on 16 vCPUs (AMD EPYC).", "pydefect, finite-size charge corrections, 17 runs: 2 to 4 s each on 4 vCPUs, summing to 42 s.", "Its runs, timed or not, include those on the perfect crystal, and the semilocal search for the defect's structures."]}}